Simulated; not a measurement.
{"formula": "Mn2HfSe6", "space_group": "C2/m", "property": "lattice thermal conductivity", "of": {"temperature_K": 600}, "method": {"name": "the phonons' Boltzmann equation with three-phonon, four-phonon and isotope scattering but none by spins, and wave-like tunnelling between branches, on forces from r²SCAN+rVV10", "program": "The DFT code, phono3py 4.13 and FourPhonon 1.3, with our own scripts for the force constants", "known_error": "In our test of r²SCAN+rVV10 near 300 K on 14 crystals of layers or chains, and none of molecules, it was typically a factor of 1.4 from the measured value, and mostly too high. None of those was a metal or a magnet, or held hydrogen."}, "notes": ["The crystal is taken as perfectly ordered, and any mixing of its elements on one kind of site, as in a solid solution, would usually lower the conductivity, and greatly if their masses differ widely.", "The conductivity is a mean over directions, for the perfect lattice as it is at 0 K, whether or not that survives to this temperature.", "The force constants were fitted to the forces in 78 randomly displaced supercells, without the long-range forces of Born charges, for which the crystal's gap in r²SCAN+rVV10 is too narrow.", "Across weak bonds the value is the least sure: in three layered crystals, other random supercells moved it by 11 to 24%, and the ratio of the best direction to the worst by up to 37%.", "The forces are those of the antiferromagnetic state that was calculated, at 0 K. Heat that the spins carry is left out, and so is their scattering of phonons. That scattering would lower the lattice's part, above all where the spins are disordered. In our test at 300 K, MnF₂, MnO and MnTe, and NiO and Fe₂O₃ with a U, came out at 0.7 to 1.4 times their measured conductivities, but Cr₂O₃ at 3.4 times.", "The strongest bonds set the cubic forces' share, which says little of a loosely held atom.", "The carriers' medians are weighted by the heat that each mode carries, and that of the free path needn't be the product of the other two. These medians follow whichever modes still carry the heat, so more scattering can raise them.", "The carriers' speed along a direction is only its part that way, and the figures that name no direction are of the mean.", "Branches are counted from the lowest at each wavevector.", "The phonons' mesh has 1,050 wavevectors, and a listed mode's share of the heat is that of all its equivalent wavevectors together. The modes nearest Γ also stand for the longer waves that the mesh misses, so their shares, and those of the lowest frequencies, depend on the mesh.", "Tunnelling between branches is in the conductivity, and is left out of the shares of the heat and of the medians.", "An element's sites are numbered in the order in which the structure lists them.", "The heat capacity and the diffusivity too are the vibrations' alone.", "Wavevectors q are in the reciprocal axes of the conventional cell.", "The values leave out spin–orbit coupling.", "The remaining notes are on the crystal's structure and ground state.", "r²SCAN+rVV10 can choose the wrong magnetic order, or give one to a crystal that really has none."], "caution": "The crystal's structure or ground state is in some doubt; see the notes after the results.", "structure": {"cell": {"a": 13.764, "b": 3.631, "c": 8.472, "beta": 106.5}, "sites": [["Mn", "4i", 0.332, 0, 0.6701], ["Hf", "2a", 0, 0, 0], ["Se", "4i", 0.1503, 0, 0.521], ["Se", "4i", 0.1987, 0, 0.1457], ["Se", "4i", 0.478, 0, 0.2144]], "relaxed_in": "r²SCAN+rVV10", "starting_structure": "a calculated one from the Alexandria database"}, "values": {"conductivity_W_per_m_K": 3.2, "conductivity_by_axis_W_per_m_K": {"a": 1.2, "b": 5.8, "c": 2.0}, "principal_conductivities_W_per_m_K": [0.7, 3.2, 5.8], "isotopically_pure_conductivity_W_per_m_K": 3.2, "conductivity_in_100_nm_grains_W_per_m_K": 2.3, "conductivity_by_axis_within_one_100_nm_grain_W_per_m_K": {"a": 0.78, "b": 4.5, "c": 1.3}, "frequency_below_which_heat_is_carried_in_100_nm_grains_cm-1": {"50%": 52, "90%": 108}, "percent_of_heat_by_the_lowest_three_branches_in_100_nm_grains": 60, "lattice_thermal_diffusivity_mm2_per_s": 1.8, "isochoric_heat_capacity_MJ_per_m3_K": 1.81, "heat_carriers": {"median_free_path_nm": 29, "median_speed_km_per_s": 1.9, "median_lifetime_ps": 13, "percent_of_heat_capacity_that_carries_half_the_heat": 1.6}, "heat_carriers_along_the_best_direction": {"median_speed_km_per_s": 1.7, "median_lifetime_ps": 8.1, "percent_of_heat_capacity_that_carries_half_the_heat": 1.9}, "heat_carriers_along_the_worst_direction": {"median_speed_km_per_s": 1.2, "median_lifetime_ps": 31, "percent_of_heat_capacity_that_carries_half_the_heat": 0.15}, "frequency_below_which_heat_is_carried_cm-1": {"50%": 41, "90%": 99}, "percent_of_heat_by_frequency_cm-1": {"0 to 20": 14, "20 to 40": 35, "40 to 60": 21, "60 to 80": 12, "80 to 100": 8, "100 to 120": 4, "120 to 140": 2, "over 140": 4}, "percent_of_heat_by_branch": {"1": 19, "2": 20, "3": 30, "4": 11, "5": 7, "6": 3, "7 to 27": 10}, "modes_that_carry_the_most_heat": [{"branch": 3, "at": "q = (0, 0, 1/7)", "equivalent_wavevectors": 2, "frequency_cm-1": 21, "speed_km_per_s": 3.9, "lifetime_ps": 63, "percent_of_heat": 2.3}, {"branch": 3, "at": "q = (1/5, 1/15, 0)", "equivalent_wavevectors": 4, "frequency_cm-1": 30, "speed_km_per_s": 4.0, "lifetime_ps": 30, "percent_of_heat": 2.0}, {"branch": 3, "at": "q = (1/5, 0, 0)", "equivalent_wavevectors": 2, "frequency_cm-1": 16, "speed_km_per_s": 3.8, "lifetime_ps": 55, "percent_of_heat": 1.6}, {"branch": 3, "at": "q = (1/5, 1/15, −1/7)", "equivalent_wavevectors": 4, "frequency_cm-1": 30, "speed_km_per_s": 3.9, "lifetime_ps": 23, "percent_of_heat": 1.4}, {"branch": 3, "at": "q = (0, 1/15, 0)", "equivalent_wavevectors": 2, "frequency_cm-1": 27, "speed_km_per_s": 4.3, "lifetime_ps": 28, "percent_of_heat": 1.4}, {"branch": 1, "at": "q = (1/5, 0, −1/7)", "equivalent_wavevectors": 2, "frequency_cm-1": 8, "speed_km_per_s": 2.1, "lifetime_ps": 130, "percent_of_heat": 1.4}, {"branch": 2, "at": "q = (1/5, 0, 0)", "equivalent_wavevectors": 2, "frequency_cm-1": 9, "speed_km_per_s": 2.2, "lifetime_ps": 140, "percent_of_heat": 1.4}, {"branch": 3, "at": "q = (0, 1/15, 1/7)", "equivalent_wavevectors": 4, "frequency_cm-1": 34, "speed_km_per_s": 3.9, "lifetime_ps": 21, "percent_of_heat": 1.3}], "heat_capacity_weighted_anharmonic_linewidth_percent_of_frequency": 2.4, "cubic_forces_at_classical_thermal_displacements_percent_of_harmonic": 25, "four_phonon_percent_of_heat_carrying_phonons_scattering": 11, "tunnelling_percent_of_conductivity": 4}, "ground_state": {"method": "r²SCAN+rVV10", "program": "dft", "energy_above_hull_meV_per_atom": 26, "magnetic_order": "antiferromagnetic"}, "notes_on_the_results": {"notes": ["The direction of the lowest principal value lies 27° from a.", "The conductivity would be 15% higher without four-phonon scattering, and 5% lower in the relaxation-time approximation.", "Our own correction for the longest sound waves, which phono3py's mesh samples poorly, gives 9% of the conductivity.", "The grains' walls are taken to scatter every phonon. The conductivity in grains includes 0.12 W/(m K) of tunnelling, which was calculated again with the walls' scattering added to the modes' widths. The values by axis within one grain include tunnelling.", "Tunnelling isn't calculated again for the mean values without four-phonon scattering and with one isotope of each element, but is held at 0.12 W/(m K).", "By the fitted force constants, the lowest optical mode at Γ is 58 cm⁻¹, with 54% of its kinetic energy on Se (22% on Se1 and 17% on Se3), 35% on Hf and 11% on Mn; and the lowest mode of the waves that double the cell, at q = (1, 0, 1/2), is 20 cm⁻¹, with 60% of its kinetic energy on Se (22% on Se3 and 21% on Se1), 25% on Hf and 15% on Mn. Under 40 cm⁻¹ the fit can be off by tens of cm⁻¹, and can hide a weak instability. A mode can be low because its atoms are heavy, so these shares needn't show which atom is held most loosely.", "A separate calculation of its harmonic spectrum, by frozen waves, found no imaginary mode at its own wavevectors.", "The remaining notes are on the crystal's structure and ground state.", "The ground state's band edges weren't searched for again with spin–orbit coupling, so its gap with that may be too wide.", "Calculated moments can open a gap as narrow as this crystal's in one that is really a metal, as r²SCAN's do in TaSe₂, though a real gap may also be wider."]}, "run_times": {"this_property": ["Drawing of randomly displaced supercells: 2 s on 4 vCPUs (AMD EPYC).", "r²SCAN+rVV10 single point, 82 runs (spin-polarised): from 71 s (54 atoms, 24 k-points) to 4.5 min (72 atoms, 28 k-points) on 16 vCPUs, summing to 3.0 h.", "phono3py and FourPhonon, phonon Boltzmann transport with three-phonon scattering and randomly sampled four-phonon processes, after a fit of force constants to given forces (9 atoms, 1,050 three-phonon q-points): 8.0 min on 16 vCPUs (AMD EPYC).", "Together these used 51 vCPU-hours."]}}